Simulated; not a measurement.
{"formula": "La4GeTeS2", "space_group": "P2/m", "property": "relaxed structure and formation energy", "method": {"name": "r²SCAN+rVV10", "program": "dft"}, "notes": ["A learned potential took the relaxation's first steps, and DFT finished it. No distortion of lower symmetry was looked for, except any that an order of spins or orbitals brings, so the crystal may be unstable against one.", "The values with spin–orbit coupling rest on a further run, with no atom moved. All the others leave it out.", "The hull is built from a list of measured and predicted phases of these elements, in the same method. Most of those were relaxed by a learned potential and then loosely by DFT, which in a few left the potential's cell as it was.", "The states at the Fermi level are averaged over about 0.1 eV.", "A label such as La1 counts that element's sites, in the structure's order.", "The formation energy is relative to double hcp La, diamond Ge, trigonal Te and orthorhombic S₈.", "Our list of phases has no other structure of this formula, so none was compared."], "values": {"formation_energy_eV_per_atom": -1.955, "energy_above_hull_meV_per_atom": 46, "cohesive_energy_eV_per_atom": 5.66, "band_gap_eV": 0.0, "states_at_fermi_level_per_eV_per_atom": 0.39, "unenhanced_sommerfeld_coefficient_mJ_per_K2_per_mol_of_atoms": 0.91, "density_g_per_cm3": 5.92, "volume_Å3_per_atom": 28.74, "magnetic_order": "none", "formation_energy_with_spin_orbit_eV_per_atom": -1.954, "band_gap_with_spin_orbit_eV": 0.0, "states_at_fermi_level_with_spin_orbit_per_eV_per_atom": 0.38, "dimensions_of_bonding": 3, "is_polar": false, "nearest_neighbours_Å": {"La–S": 2.95, "La–Ge": 3.05, "La–Te": 3.17}, "neighbours": {"La1": "3 S (2 at 2.95 and 1 at 3.08 Å), 1 Ge at 3.05 Å, 2 Te at 3.19 Å and 1 La at 4.00 Å", "La2": "3 S (1 at 2.95 and 2 at 3.07 Å), 2 Ge at 3.06 Å and 1 Te at 3.17 Å [LaS₃Te, with angles of 87, 90, 93 and 180°]", "Ge": "6 La (2 at 3.05 and 4 at 3.06 Å) [octahedron, angles 87 to 93°]", "Te": "6 La (2 at 3.17 and 4 at 3.19 Å)", "S1": "6 La at 2.95 Å", "S2": "6 La (4 at 3.07 and 2 at 3.08 Å)"}, "lowest_mixture_of_other_formulas": [{"formula": "La4GeS3", "space_group": "I4/mmm", "share_of_atoms": 0.5, "formation_energy_eV_per_atom": -2.141, "structure_is_by_analogy": true}, {"formula": "La3GeTe2", "space_group": "Fddd", "share_of_atoms": 0.375, "formation_energy_eV_per_atom": -1.658, "structure_is_from": "Alexandria"}, {"formula": "LaS", "space_group": "Fm-3m", "share_of_atoms": 0.125, "formation_energy_eV_per_atom": -2.466, "structure_is_from": "the Materials Project"}], "energy_above_that_mixture_meV_per_atom": 46}, "structure": {"cell": {"a": 7.419, "b": 4.331, "c": 7.585, "beta": 109.36}, "sites": [["La", "2m", 0.2686, 0, 0.7708], ["La", "2n", 0.2577, 0.5, 0.2403], ["Ge", "1a", 0, 0, 0], ["Te", "1f", 0, 0.5, 0.5], ["S", "1e", 0.5, 0.5, 0], ["S", "1g", 0.5, 0, 0.5]], "relaxed_in": "r²SCAN+rVV10", "before_relaxation": {"source": "a calculated one from the Alexandria database", "space_group": "P2/m", "cell": {"a": 7.451, "b": 4.34, "c": 7.598, "beta": 109.44}, "sites": [["La", "2m", 0.2696, 0, 0.771], ["La", "2n", 0.2593, 0.5, 0.2412], ["Ge", "1a", 0, 0, 0], ["Te", "1f", 0, 0.5, 0.5], ["S", "1e", 0.5, 0.5, 0], ["S", "1g", 0.5, 0, 0.5]]}}, "notes_on_the_results": {"notes": ["Through its 2 Te and 3 S, La1 shares edges with 8 La, and corners with 9 La (La–S/Te–La 89 to 180°). Through its 1 Te and 3 S, La2 shares edges with 5 La, and corners with 10 La (La–S/Te–La 89 to 180°). That count leaves out Ge.", "No lower state came from starting with parallel spins."], "on_the_method": {"known_error": "On compounds with a large volume per atom in our tests, it missed measured formation enthalpies by 0.06 eV per atom and volumes by 1.7% on average. Its competing phases and elements may have used any of our builds. Put on one zero, their energies agreed within 0.13 meV per atom in nine of ten, but about one magnetic run in fifty ended in another state."}}, "run_times": {"relaxation_and_ground_state": ["The learned potential PET-MAD, first guess at the structure, which DFT may not use (8 atoms): 18 s on 4 vCPUs (Intel Xeon).", "r²SCAN+rVV10 single point, 2 runs (8 atoms): 16 s (128 k-points, light settings) and 20 s (48 k-points, spin-polarised) on 4 vCPUs (AMD EPYC).", "r²SCAN+rVV10 single point, 3 runs (8 atoms): from 8 s (128 k-points, spin-polarised, light settings) to 13 s (384 k-points) on 16 vCPUs (AMD EPYC), summing to 30 s.", "r²SCAN+rVV10 relaxation (8 atoms, 168 k-points, 5 steps): 14 s on 16 vCPUs (AMD EPYC).", "r²SCAN+rVV10 single point with band energies (8 atoms, 224 k-points, bands at 297 k-points): 14 s on 16 vCPUs (AMD EPYC).", "r²SCAN+rVV10 single point with density of states (8 atoms, 80 k-points, 640-point k-mesh for the density of states): 12 s on 16 vCPUs (AMD EPYC).", "r²SCAN+rVV10+SOC single point with density of states (8 atoms, 80 k-points, 640-point k-mesh for the density of states): 38 s on 16 vCPUs (AMD EPYC).", "Together these used 32 vCPU-minutes."]}}